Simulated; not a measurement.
{"formula": "Sc3Mg2Cu", "space_group": "P4/mmm", "property": "orbital make-up of the electronic states", "method": {"name": "r²SCAN, with Löwdin's projections of the states", "program": "our DFT code", "known_error": "In our tests on 61 crystals, our DFT code and VASP agreed within 0.05 eV on a centre and 1 point on a share nine times in ten, but another choice of orbitals often changes a share by 10 to 60% of itself, and typically moves a centre by 0.1 eV, or by 0.3 for an early metal's d and 0.7 for a metal's p."}, "notes": ["Our DFT code projects the states on free atoms' orbitals, made orthogonal by Löwdin's method, and our own script averages over energy, so counts and shares are approximate.", "A shell's centre is the mean energy of the middle 80% of its filled states, over all its element's atoms, and its marks are the means around their 10% and 90% points. Its count includes its share of the bonds, so a formally empty shell has one too.", "Energies are from the Fermi level, and states are counted down to −12 eV, or −17 for Sc 3d. A shell may have gaps between its marks, so its centre is a mean and needn't be a level. Weight in a distant band can pull a mark far out, and the centre too.", "Densities of states are of both spins, and are converged to about 5%, except beside narrow peaks and in dips. Those at the Fermi level are averaged over about 0.1 eV, so beside a steep edge they take in its tail.", "The rest of the states lies in shells that aren't named, such as most elements' outer s, or in no orbital, as between the atoms. Most metals' empty p shells aren't projected on, so their neighbours' counts and shares take in part of that weight.", "The d shell of Sc is wide enough to take in part of the neighbours' states, so its weight in the filled states and at the Fermi level can be too high."], "values": {"filled_shells": {"Sc 3d": {"electrons_per_atom": 2.0, "centre_eV": -1.32, "lower_mark_eV": -3.6, "upper_mark_eV": -0.2}, "Cu 3d": {"electrons_per_atom": 9.7, "centre_eV": -3.49, "lower_mark_eV": -3.9, "upper_mark_eV": -2.9}}, "states_at_the_fermi_level_per_eV_per_atom": 0.64, "mean_states_per_eV_per_atom_in_ranges_from_the_fermi_level": {"−1.5 to 0 eV": 0.71, "−0.3 to 0 eV": 0.75, "0 to 0.3 eV": 0.87, "0 to 1.5 eV": 1.14}, "shares_at_the_fermi_level_percent": {"Sc 3d": 70, "Cu 3d": 4, "the rest": 27}, "states_at_the_fermi_level_per_eV_per_atom_of_its_element": {"Sc 3d": 0.89, "Cu 3d": 0.15}}, "structure": {"cell": {"a": 3.25, "c": 12.134}, "sites": [["Sc", "1a", 0, 0, 0], ["Sc", "2g", 0, 0, 0.3709], ["Mg", "2h", 0.5, 0.5, 0.1829], ["Cu", "1d", 0.5, 0.5, 0.5]], "relaxed_in": "r²SCAN", "starting_structure": "a calculated one from the Alexandria database"}, "ground_state": {"method": "r²SCAN", "program": "our DFT code", "energy_above_hull_meV_per_atom": 14, "magnetic_order": "none"}, "notes_on_the_results": {"notes": ["Within 1.5 eV of the Fermi level the density of states, per eV and atom and averaged over about 0.1 eV, is highest (1.41) at +0.40 eV. Within 1.5 eV of the Fermi level it is lowest (0.52) at the lower end of that range."]}, "run_times": {"this_property": ["Our DFT code, r²SCAN single point with density of states (6 atoms, 363 k-points, 2,400-point k-mesh for the density of states): 27 s on 4 vCPUs (AMD EPYC)."]}}